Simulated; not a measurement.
{"material": "P4/nmm ZrS(001) on P6₃/mmc Hf(10-10)", "family": "joints between two conductors", "design": {"substrate": "Hf", "film": "ZrS", "fit": 1}, "method": "One abrupt interface between two stoichiometric slabs in vacuum, at 0 K, with the film strained to the substrate. Indices are on the axes of each space group's standard setting. Each crystal was relaxed beforehand in r²SCAN+rVV10 in VASP. The learned potential PET-MAD ranked its faces and endings, and with D3 chose the arrangement, and but for magnetic metals and some other magnets set the film's thinning and inner displacements and each slab's far face, which DFT holds as they are. r²SCAN+rVV10 in our DFT code (PAW, 480 eV, dipole correction) relaxed up to 6 Å on each side of the interface, and the same atoms of each slab alone, for up to three pairs of endings. The values are those of the pair with the highest work of separation less the cost of its two cuts, which is the potential's less what the bare slabs gain in DFT.", "check_against_measurements": {"summary": "The works were compared with published values for 30 pairs. The 6 pairs of solid elements, whose values rest on estimated surface energies, were 0.27 J/m² off (root mean square), but the 24 of a metal on a carbide, nitride or boride, mostly measured as liquid drops and then raised by 28% (the median by which the solid metals' calculated surface energies exceed their liquids' measured surface tensions), were 1.3 J/m² too high on average, and their differences hardly beat predicting none (1.15 against 1.26 J/m²). The work functions of 41 faces, nearly all of elements, were 0.31 eV off, and 0.11 eV too low on average. Works between other compounds, and the distance, are unchecked. About a fifth of the library was added after this comparison: most of its magnets, ordered alloys and semimetals, every crystal of over 24 atoms, and those with Pr, Nd or a noble gas.", "properties": {"work of separation": {"bar": "missed, with an error in a change of 1.18 J/m², against a bar of 0.45 and 1.44 for predicting no change", "least_change_taken_as_resolved": "1.45 J/m²"}, "contact potential": {"bar": "missed, with an error in a change of 0.41 eV, against a bar of 0.30 and 0.82 for predicting no change", "least_change_taken_as_resolved": "0.45 eV"}}}, "warnings": ["Nothing tests how far the two crystals would react in time, or whether this interface could be grown. Other faces, endings or oxygen contents can give very different values."], "substrate": {"formula": "Hf", "space_group": "P6_3/mmc", "lattice_lengths_A": [3.183, 3.183, 5.022], "face": "(10-10)", "cells_in_the_ending": 1, "outer_planes_before_relaxing": "Hf, Hf at 0.9 Å, Hf at 2.8 Å", "bare_work_function_eV": 3.99}, "film": {"formula": "ZrS", "space_group": "P4/nmm", "lattice_lengths_A": [3.592, 3.592, 5.526], "face": "(001)", "cells_in_the_ending": 1, "outer_planes_before_relaxing": "S, Zr at 0.6 Å, Zr at 2.7 Å", "on_the_relaxed_bare_face": "each element's outermost atom lies at a depth of 0.0 Å for S and 0.7 Å for Zr", "note": "The lattice lengths are the unstrained crystal's, and the bare levels the strained film's.", "bare_work_function_eV": 3.35}, "fit": "6 cells of ZrS(001) on 5 of Hf(10-10), with [120] along [2-423], in 79.9 Å² and 122 atoms; the film is strained by +4.2% and −0.9% in the plane and −2.1% along its normal", "values": {"work_of_separation_J_per_m2": 2.34, "shortest_distance_across_A": 2.39, "contact_potential_eV": -0.64}, "standard_errors": {}, "definitions": {"work_of_separation_J_per_m2": "The energy to part the interface into two relaxed slabs, with the film still strained.", "shortest_distance_across_A": "The shortest distance between an atom of the substrate and one of the film.", "contact_potential_eV": "The film's work function less the substrate's, on the bare faces that join."}, "search": ["the learned potential PET-MAD, with D3's dispersion, relaxed 32 placings, and has a work of separation of 2.33 J/m² for this one", "Hf ends, before relaxing and in one cell of its face, in Hf, Hf at 0.9 Å, Hf at 2.8 Å", "ZrS ends, before relaxing and in one cell of its face, in S, Zr at 0.6 Å, Zr at 2.7 Å"], "other_endings": [], "bonding": "shortest distance across 2.39 Å (S–Hf, the film's atom first); contacts within 1.17 times their covalent radii and 0.7 Å of both atoms' shortest: S–Hf 18.8 per nm² at 2.39–3.09 Å, Zr–Hf 10.0 per nm² at 3.00–3.43 Å", "structure": {"cell_A": [[-6.365, 5.022, 0.0], [-3.183, -10.044, 0.0], [0.0, 0.0, 40.96]], "symbols": "Hf Hf Hf Hf Hf Hf Hf Hf Hf Hf Hf Hf Hf Hf Hf Hf Hf Hf Hf Hf Hf Hf Hf Hf Hf Hf Hf Hf Hf Hf Hf Hf Hf Hf Hf Hf Hf Hf Hf Hf Hf Hf Hf Hf Hf Hf Hf Hf Hf Hf S Zr Zr S S Zr Zr S S Zr Zr S S Zr Zr S S Zr Zr S S Zr Zr S S Zr Zr S S Zr Zr S S Zr Zr S S Zr Zr S S Zr Zr S S Zr Zr S S Zr Zr S S Zr Zr S S Zr Zr S S Zr Zr S S Zr Zr S S Zr Zr S", "substrate_atoms": 50, "positions_from_the_learned_potential_A": [[-3.2, -1.25, 6.52], [-4.79, -3.77, 7.42], [-4.78, -1.25, 9.19], [-6.37, -3.77, 10.14], [-3.18, -1.26, 11.97], [-4.77, -3.77, 12.88], [-4.76, -1.26, 14.74], [-6.36, -3.77, 15.57], [-3.3, -1.19, 17.52], [-4.85, -3.65, 18.18], [-6.38, -6.27, 6.52], [-4.79, 1.26, 7.42], [-4.78, 3.77, 9.19], [-6.37, 1.26, 10.14], [-6.37, -6.28, 11.97], [-4.77, 1.26, 12.88], [-7.96, -6.27, 14.74], [-6.35, 1.24, 15.56], [-6.24, -6.33, 17.44], [-4.76, 1.25, 18.21], [-6.38, 3.77, 6.52], [-1.61, -3.77, 7.42], [-1.6, -1.25, 9.19], [-3.19, -3.77, 10.14], [-6.37, 3.77, 11.97], [-1.59, -3.77, 12.88], [-1.58, -1.26, 14.81], [-3.2, -3.8, 15.62], [-6.23, 3.67, 17.52], [-1.71, -3.69, 18.13], [-3.2, -6.27, 6.52], [-1.61, 1.26, 7.42], [-4.78, -6.27, 9.19], [-3.19, 1.26, 10.14], [-3.18, -6.28, 11.97], [-4.77, -8.79, 12.88], [-4.77, -6.29, 14.73], [-3.19, 1.26, 15.56], [-3.17, -6.29, 17.78], [-4.64, -8.89, 18.14], [-6.38, -1.25, 6.52], [-7.97, -3.77, 7.42], [-7.97, -1.25, 9.19], [-3.19, -8.79, 10.14], [-6.37, -1.26, 11.97], [-7.96, -3.77, 12.88], [-7.95, -1.26, 14.74], [-3.17, -8.76, 15.62], [-6.46, -1.22, 17.44], [-7.87, -3.91, 18.18], [-5.57, -1.28, 34.44], [-4.77, 1.24, 33.74], [-5.57, -1.28, 31.78], [-4.77, 1.23, 31.13], [-5.56, -1.26, 28.83], [-4.77, 1.25, 28.31], [-5.56, -1.26, 26.18], [-4.77, 1.25, 25.65], [-5.58, -1.29, 23.29], [-4.77, 1.23, 23.05], [-5.43, -1.3, 20.58], [-4.77, 1.24, 20.61], [-7.16, -6.3, 34.44], [-6.36, -3.78, 33.74], [-7.16, -6.3, 31.78], [-6.36, -3.79, 31.13], [-7.16, -6.28, 28.83], [-6.36, -3.77, 28.31], [-7.15, -6.29, 26.18], [-6.36, -3.78, 25.65], [-7.15, -6.28, 23.29], [-6.36, -3.78, 22.85], [-7.29, -6.25, 20.57], [-6.36, -3.78, 20.32], [-8.75, -2.95, 34.44], [-7.95, -0.44, 33.74], [-8.75, -2.96, 31.78], [-7.96, -0.44, 31.13], [-8.75, -2.94, 28.83], [-7.95, -0.42, 28.31], [-8.75, -2.94, 26.18], [-7.95, -0.43, 25.65], [-8.75, -2.95, 23.41], [-7.97, -0.45, 22.73], [-2.56, -7.88, 20.79], [-7.87, -0.56, 19.96], [-3.98, -4.63, 34.44], [-3.18, -2.11, 33.74], [-3.98, -4.63, 31.78], [-3.18, -2.12, 31.13], [-3.97, -4.61, 28.83], [-3.18, -2.1, 28.31], [-3.97, -4.61, 26.18], [-3.18, -2.1, 25.65], [-3.98, -4.63, 23.41], [-3.18, -2.13, 22.72], [-3.79, -4.68, 20.79], [-3.11, -2.3, 19.94], [-7.16, 2.07, 34.44], [-6.36, 4.59, 33.74], [-7.16, 2.07, 31.78], [-6.36, 4.58, 31.13], [-7.16, 2.09, 28.83], [-6.36, 4.6, 28.31], [-7.15, 2.08, 26.18], [-6.36, 4.6, 25.65], [-7.19, 2.07, 23.38], [-6.36, 4.61, 22.71], [-7.03, 2.32, 20.75], [-6.43, 4.8, 19.95], [-2.39, 0.4, 34.44], [-4.77, -7.13, 33.74], [-2.38, 0.39, 31.78], [-4.77, -7.14, 31.13], [-2.38, 0.41, 28.83], [-4.77, -7.12, 28.31], [-2.38, 0.41, 26.18], [-4.77, -7.12, 25.65], [-2.35, 0.41, 23.38], [-4.75, -7.12, 22.73], [-2.5, 0.17, 20.75], [-4.84, -6.99, 19.96]], "relaxed_positions_A": [[-3.2, -1.25, 6.52], [-4.79, -3.77, 7.42], [-4.78, -1.25, 9.19], [-6.37, -3.77, 10.14], [-3.18, -1.26, 11.97], [-4.77, -3.77, 12.88], [-4.76, -1.26, 14.75], [-6.37, -3.77, 15.56], [-3.26, -1.19, 17.57], [-4.86, -3.63, 18.22], [-6.38, -6.27, 6.52], [-4.79, 1.26, 7.42], [-4.78, 3.77, 9.19], [-6.37, 1.26, 10.14], [-6.37, -6.28, 11.97], [-4.77, 1.26, 12.88], [-7.97, -6.28, 14.75], [-6.38, 1.26, 15.58], [-6.24, -6.32, 17.42], [-4.77, 1.25, 18.26], [-6.38, 3.77, 6.52], [-1.61, -3.77, 7.42], [-1.6, -1.25, 9.19], [-3.19, -3.77, 10.14], [-6.37, 3.77, 11.97], [-1.59, -3.77, 12.88], [-1.59, -1.26, 14.8], [-3.21, -3.82, 15.62], [-6.29, 3.69, 17.57], [-1.73, -3.72, 18.2], [-3.2, -6.27, 6.52], [-1.61, 1.26, 7.42], [-4.78, -6.27, 9.19], [-3.19, 1.26, 10.14], [-3.18, -6.28, 11.97], [-4.77, -8.79, 12.88], [-4.79, -6.29, 14.73], [-3.17, 1.25, 15.58], [-3.18, -6.28, 17.88], [-4.64, -8.84, 18.2], [-6.38, -1.25, 6.52], [-7.97, -3.77, 7.42], [-7.97, -1.25, 9.19], [-3.19, -8.79, 10.14], [-6.37, -1.26, 11.97], [-7.96, -3.77, 12.88], [-7.95, -1.24, 14.73], [-3.16, -8.74, 15.62], [-6.49, -1.22, 17.42], [-7.87, -3.91, 18.22], [-5.57, -1.27, 34.49], [-4.78, 1.24, 33.8], [-5.57, -1.28, 31.84], [-4.78, 1.23, 31.19], [-5.57, -1.26, 28.89], [-4.77, 1.25, 28.36], [-5.57, -1.26, 26.24], [-4.77, 1.25, 25.71], [-5.58, -1.28, 23.32], [-4.78, 1.24, 23.1], [-5.4, -1.33, 20.62], [-4.77, 1.25, 20.65], [-7.17, -6.3, 34.49], [-6.37, -3.78, 33.8], [-7.16, -6.3, 31.84], [-6.37, -3.79, 31.19], [-7.16, -6.28, 28.89], [-6.36, -3.77, 28.36], [-7.16, -6.28, 26.24], [-6.37, -3.77, 25.71], [-7.15, -6.27, 23.32], [-6.37, -3.77, 22.88], [-7.33, -6.2, 20.62], [-6.36, -3.77, 20.31], [-8.76, -2.95, 34.49], [-7.96, -0.43, 33.8], [-8.76, -2.95, 31.84], [-7.96, -0.44, 31.19], [-8.75, -2.93, 28.89], [-7.96, -0.42, 28.36], [-8.75, -2.93, 26.24], [-7.96, -0.42, 25.71], [-8.73, -2.93, 23.47], [-7.99, -0.46, 22.87], [-2.53, -7.89, 20.84], [-7.85, -0.49, 20.09], [-3.98, -4.62, 34.49], [-3.19, -2.11, 33.8], [-3.98, -4.63, 31.84], [-3.19, -2.12, 31.19], [-3.98, -4.61, 28.89], [-3.18, -2.09, 28.36], [-3.98, -4.61, 26.24], [-3.18, -2.1, 25.71], [-4.0, -4.61, 23.47], [-3.2, -2.14, 22.85], [-3.84, -4.67, 20.84], [-3.09, -2.32, 19.99], [-7.17, 2.07, 34.49], [-6.37, 4.59, 33.8], [-7.16, 2.07, 31.84], [-6.37, 4.58, 31.19], [-7.16, 2.09, 28.89], [-6.36, 4.6, 28.36], [-7.16, 2.09, 26.24], [-6.37, 4.6, 25.71], [-7.18, 2.07, 23.45], [-6.35, 4.65, 22.85], [-7.04, 2.35, 20.83], [-6.46, 4.82, 19.99], [-2.39, 0.4, 34.49], [-4.78, -7.13, 33.8], [-2.39, 0.4, 31.84], [-4.78, -7.14, 31.19], [-2.39, 0.41, 28.89], [-4.77, -7.12, 28.36], [-2.39, 0.41, 26.24], [-4.77, -7.12, 25.71], [-2.36, 0.43, 23.45], [-4.74, -7.08, 22.87], [-2.51, 0.15, 20.83], [-4.88, -7.05, 20.09]], "largest_force_eV_per_A": 0.05}, "run_times": ["structure search with the learned potential PET-MAD and D3 (122 atoms): 160 s on 16 vCPUs (AMD EPYC).", "r²SCAN+rVV10 relaxation of a slab in our DFT code, 3 runs (50 to 122 atoms): 94 to 763 s each on 16 vCPUs (AMD EPYC, Intel Xeon).", "r²SCAN+rVV10 single point of a slab in our DFT code, 3 runs (50 to 122 atoms): 47 to 416 s each on 16 vCPUs (AMD EPYC)."]}